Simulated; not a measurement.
{"formula": "Cu6Se2S", "space_group": "C2/m", "property": "orbital make-up of the electronic states", "method": {"name": "r²SCAN, with Löwdin's projections of the states", "program": "our DFT code", "known_error": "In our tests on 61 crystals, our DFT code and VASP agreed within 0.05 eV on a centre and 1 point on a share nine times in ten, but another choice of orbitals often changes a share by 10 to 60% of itself, and typically moves a centre by 0.1 eV, or by 0.3 for an early metal's d and 0.7 for a metal's p."}, "notes": ["Our DFT code projects the states on free atoms' orbitals, made orthogonal by Löwdin's method, and our own script averages over energy, so counts and shares are approximate.", "A shell's centre is the mean energy of the middle 80% of its filled states, over all its element's atoms, and its marks are the means around their 10% and 90% points. Its count includes its share of the bonds, so a formally empty shell has one too.", "Energies are from the Fermi level, and states are counted down to −12 eV, or −17 for Se 4p and S 3p. A shell may have gaps between its marks, so its centre is a mean and needn't be a level. Weight in a distant band can pull a mark far out, and the centre too.", "Densities of states are of both spins, and are converged to about 5%, except beside narrow peaks and in dips. Those at the Fermi level are averaged over about 0.1 eV, so beside a steep edge they take in its tail.", "The rest of the states lies in shells that aren't named, such as most elements' outer s, or in no orbital, as between the atoms. Most metals' empty p shells aren't projected on, so their neighbours' counts and shares take in part of that weight.", "These states are calculated without spin–orbit coupling, which would split Se 4p.", "The remaining notes are on the crystal's structure and ground state.", "r²SCAN puts Cu's and Ag's filled d levels too high, so such a compound's gap is typically 0.6 to 1.1 eV too narrow, and can close."], "values": {"filled_shells": {"Cu 3d": {"electrons_per_atom": 9.8, "centre_eV": -3.09, "lower_mark_eV": -4.6, "upper_mark_eV": -1.9}, "Se 4p": {"electrons_per_atom": 4.8, "centre_eV": -4.12, "lower_mark_eV": -6.3, "upper_mark_eV": -1.1}, "S 3p": {"electrons_per_atom": 5.0, "centre_eV": -5.16, "lower_mark_eV": -7.5, "upper_mark_eV": -1.2}}, "states_at_the_fermi_level_per_eV_per_atom": 0.11, "mean_states_per_eV_per_atom_in_ranges_from_the_fermi_level": {"−1.5 to 0 eV": 0.39, "−0.3 to 0 eV": 0.11, "0 to 0.3 eV": 0.14, "0 to 1.5 eV": 0.25}, "shares_at_the_fermi_level_percent": {"Se 4p": 36, "Cu 3d": 28, "S 3p": 3, "the rest": 32}, "states_at_the_fermi_level_per_eV_per_atom_of_its_element": {"Cu 3d": 0.047, "Se 4p": 0.18, "S 3p": 0.028}}, "structure": {"cell": {"a": 12.662, "b": 3.872, "c": 7.375, "beta": 120.85}, "sites": [["Cu", "4i", 0.0571, 0, 0.3377], ["Cu", "4i", 0.2835, 0, 0.4266], ["Cu", "4i", 0.3819, 0, 0.8398], ["Se", "4i", 0.1648, 0, 0.7052], ["S", "2a", 0, 0, 0]], "relaxed_in": "r²SCAN", "starting_structure": "a calculated one from the Alexandria database"}, "ground_state": {"method": "r²SCAN", "program": "our DFT code", "energy_above_hull_meV_per_atom": 86, "magnetic_order": "none"}, "notes_on_the_results": {"notes": ["Within 1.5 eV of the Fermi level the density of states, per eV and atom and averaged over about 0.1 eV, is highest (0.69) at the lower end of that range. Within 1.5 eV of the Fermi level it is lowest (0.096) at −0.05 eV."]}, "run_times": {"this_property": ["Our DFT code, r²SCAN single point with density of states (9 atoms, 10×10×10 k-mesh, 19×19×19 k-mesh for the density of states): 1.8 min on 16 vCPUs (Intel Xeon)."]}}